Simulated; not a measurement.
{"formula": "Cu2NiO4", "space_group": "C2/c", "property": "magnetic ground state among collinear orders", "method": {"name": "r²SCAN+U (U = 3 eV on Cu and 2.4 eV on Ni)", "program": "dft", "known_error": "On oxides and halides with a U in our tests, it told rightly whether a magnet has a net moment or is an antiferromagnet in 158 of 184, missed measured ordered moments by 0.3 μB on average, and gave an order to 10 of 11 that really have none. Its competing phases and elements may have used one too. Put on one zero, their energies agreed within 0.13 meV per atom in nine of ten, but about one magnetic run in fifty ended in another state."}, "notes": ["The moments are spins alone, and a site's is that within a sphere whose radius is about 0.4 of its atom's shortest bond.", "In our tests on oxides of divalent Mn or Ni, the gap in r²SCAN with a U was mostly too narrow, by up to 1.8 eV."], "caution": "Some of these results are doubtful; see the notes after them.", "structure": {"cell": {"a": 7.344, "b": 9.612, "c": 5.283, "beta": 133.24}, "sites": [["Cu", "4a", 0, 0, 0], ["Cu", "4c", 0.25, 0.25, 0], ["Ni", "4e", 0, 0.4186, 0.25], ["O", "8f", 0.178, 0.1622, 0.6349], ["O", "8f", 0.1987, 0.4171, 0.7768]], "relaxed_in": "r²SCAN+U (U = 3 eV on Cu and 2.4 eV on Ni)", "starting_structure": "a calculated one from the Materials Project"}, "values": {"magnetic_order": "antiferromagnetic", "kind_of_order_is_decided_in_this_method": true, "net_moment_μB_per_formula_unit": 0.0, "site_moments_μB": {"Ni": [1.68, -1.68]}, "list_of_orders": [{"order": "the ground state's order (spins opposed in all of the Ni–Ni pairs at 3.07 Å, half at 4.20 Å, half at 6.05 Å and none at 6.06 Å)", "energy_meV_per_magnetic_atom": -12.1}, {"order": "spins opposed in half of the Ni–Ni pairs at 3.07 Å, half at 4.20 Å, none at 6.05 Å and half at 6.06 Å", "energy_meV_per_magnetic_atom": -10.0}, {"order": "spins opposed in half of the Ni–Ni pairs at 3.07 Å, all at 4.20 Å, half at 6.05 Å and half at 6.06 Å", "energy_meV_per_magnetic_atom": -9.2}, {"order": "spins opposed in all of the Ni–Ni pairs at 3.07 Å, all at 4.20 Å, none at 6.05 Å and all at 6.06 Å", "energy_meV_per_magnetic_atom": -7.3}, {"order": "parallel spins", "energy_meV_per_magnetic_atom": 0}]}, "ground_state": {"method": "r²SCAN+U", "program": "dft", "energy_above_hull_meV_per_atom": 143}, "notes_on_the_results": {"notes": ["By their coarse meshes of k-points, the list's energies can be several meV off.", "Spins are opposed in all of the Ni–Ni pairs at 3.07 Å and in half at 4.20 Å. The spins form alternating (1 1 −2) layers, 2.3 Å apart.", "This is the lowest state found from 11 collinear starts. The list's distances and energies, per Ni, are from rougher runs with fewer k-points, on the structure relaxed from parallel spins. With the full k-points, and relaxed only where that promised a gain, this state lies 12.0 meV per Ni below parallel spins. Relaxing this order promised next to no gain, so its structure is the one to which the parallel start relaxed. The list leaves out further states, from −7.1 up.", "The electrons with a U may settle in several states, and this is the lowest that a search found in this cell."]}}